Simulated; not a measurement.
{"formula": "C14H10S5", "space_group": "P-1", "property": "band gap", "method": {"name": "HSE06, without phonons or spin–orbit coupling, but for the values that name the coupling", "program": "dft", "known_error": ""}, "notes": ["Coordinates of k are in the reciprocal axes of the conventional cell."], "structure": {"cell": {"a": 7.309, "b": 7.712, "c": 12.392, "alpha": 84.11, "beta": 84.32, "gamma": 78.01}, "sites": [["C", "2i", 0.0125, 0.3867, 0.3584], ["C", "2i", 0.015, 0.4926, 0.2574], ["C", "2i", 0.064, 0.9645, 0.2376], ["C", "2i", 0.0674, 0.0676, 0.1388], ["C", "2i", 0.0993, 0.8387, 0.9011], ["C", "2i", 0.1058, 0.0459, 0.7034], ["C", "2i", 0.1606, 0.4326, 0.7745], ["C", "2i", 0.1651, 0.6204, 0.596], ["C", "2i", 0.2147, 0.3246, 0.8772], ["C", "2i", 0.2238, 0.7234, 0.495], ["C", "2i", 0.2701, 0.8558, 0.8449], ["C", "2i", 0.2734, 0.9596, 0.7458], ["C", "2i", 0.3644, 0.2103, 0.3011], ["C", "2i", 0.3668, 0.3103, 0.2055], ["H", "2i", 0.0991, 0.755, 0.9769], ["H", "2i", 0.11, 0.1246, 0.6259], ["H", "2i", 0.1437, 0.8604, 0.4924], ["H", "2i", 0.139, 0.2156, 0.8944], ["H", "2i", 0.1942, 0.8925, 0.2689], ["H", "2i", 0.2004, 0.0761, 0.0933], ["H", "2i", 0.1839, 0.4072, 0.9463], ["H", "2i", 0.202, 0.6649, 0.4217], ["H", "2i", 0.3644, 0.2668, 0.8725], ["H", "2i", 0.3723, 0.7287, 0.4919], ["S", "2i", 0.2178, 0.2748, 0.4175], ["S", "2i", 0.2242, 0.5224, 0.1815], ["S", "2i", 0.3273, 0.4889, 0.6767], ["S", "2i", 0.478, 0.756, 0.9068], ["S", "2i", 0.4864, -0.0024, 0.6769]], "relaxed_in": "r²SCAN+rVV10", "starting_structure": "a measured one from the Crystallography Open Database"}, "values": {"band_gap_eV": 3.0, "gap_type": "indirect", "valence_top_at": "zone-boundary point k = (0.5, 0.5, 0)", "conduction_bottom_at": "zone-boundary point k = (0.5, 0, 0)", "least_direct_gap_eV": 3.11, "least_direct_gap_at": "zone-boundary point k = (0.5, 0.5, 0)", "band_gap_with_spin_orbit_eV": 3.0}, "ground_state": {"method": "r²SCAN+rVV10", "program": "dft", "energy_above_hull_meV_per_atom": 188, "band_gap_eV": 2.26, "magnetic_order": "none"}, "notes_on_the_results": {"notes": ["Spin–orbit coupling doesn't change the gap in r²SCAN on this structure, and so is taken not to change HSE06's."]}, "run_times": {"this_property": ["HSE06 single point with band energies (58 atoms, 18 k-points, bands at 6 k-points): 54 s on 32 vCPUs (Intel Xeon).", "r²SCAN single point, 2 runs (58 atoms): 14 s (18 k-points) and 29 s (60 k-points) on 16 vCPUs (Intel Xeon).", "r²SCAN single point with band energies, 3 runs (58 atoms, 18 k-points): from 18 s (bands at 15 k-points) to 31 s (bands at 45 k-points) on 16 vCPUs (Intel Xeon), summing to 79 s.", "r²SCAN+SOC single point with band energies (58 atoms, 18 k-points, with a search for the band edges over many further k-points): 33 s on 16 vCPUs (Intel Xeon).", "Together these used 70 vCPU-minutes.", "Of these, the runs added for a study of the band edges with spin–orbit coupling (methods run: r²SCAN, r²SCAN+SOC) used 41 vCPU-minutes.", "A calculation may also rest on runs that weren't added for it."]}}